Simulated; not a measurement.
{"material": "amorphous Sn₅₃Ga₂₆In₂₁ oxide", "family": "amorphous oxide semiconductors", "design": {"base": "Sn", "second": "In", "second_percent": 21, "third": "Ga", "third_percent": 26, "fourth": null, "fourth_percent": 0}, "nominal_atomic_percent": {"Ga": 9.4, "In": 7.59, "O": 63.83, "Sn": 19.17}, "method": "One cell of this glass, which learned potentials quenched from the melt and DFT then relaxed. One cell's values scatter about the glass's. Springs kept the hot anions from pairing. So fast a quench leaves more disorder than a real glass has, and the composition may really crystallise or unmix. VASP then calculated the cells in r²SCAN+rVV10 at one k-point, without spin. A cell counts as relaxed if no force is over 0.15 eV/Å. A learned potential proposes how the ions follow a strain or a field, and directions in which it slides are pinned. That can leave one cell's modulus a fifth too high. The moduli are Voigt's averages, an upper bound. Neighbours are counted within 1.32 times the cation's usual distance to its three nearest anions, and their means are over the cations. The mean bond length averages each kind of bond's median. The formation energy is from the elements' crystals and molecules, whose runs had their own cutoff and k-meshes, with no correction. The electrons' responses are plain r²SCAN's. ε∞ is from our DFT code, by perturbation theory on a 3×3×3 mesh, with the cells as VASP had relaxed them. The ions' part of κ is VASP's, with Born charges from a finite field at one k-point. The spectrum is VASP's, of independent electrons on a 3×3×3 mesh, with the empty bands raised by HSE06's shift. Tauc's line is fitted where α is 30,000 to 200,000 per cm, and no gap is given where it ends well below the cells' lowest transitions. The index is at 633 nm, from our DFT code's ε∞, with that spectrum's dispersion.", "check_against_measurements": {"summary": "Against measurements on dense films and bulk glasses of oxides and oxynitrides, this method's mean error, and its root-mean-square error in a change, were: density 1% low and 5% (45 cases); Young's modulus 18% low and 21% (29 cases); index 1% high and 3% (34 cases); dielectric constant κ 3% low and 37% (76 cases); Tauc gap 13% low and 23% (31 cases, and 1 with no value). Over amorphous materials of all sorts, they were 1% high and 2% for 50 bond lengths, and 1% high and 13% for 53 coordination numbers. No formation energy or thermal conductivity was compared. Those cases had ε∞ from VASP's finite field at one k-point, so the index and κ with our DFT code's ε∞ haven't been compared with measurements.", "properties": {"density": {"bar": "met", "least_change_taken_as_resolved": "12%"}, "Young's modulus": {"bar": "missed, with an error in a change of 21% (23% among films), against a bar of 11% and 64% for predicting no change", "least_change_taken_as_resolved": "26%"}, "refractive index": {"bar": "missed, with an error in a change of 4.1% among films, against a bar of 3.5% and 19% for predicting no change", "least_change_taken_as_resolved": "7%"}, "dielectric constant κ": {"bar": "missed, with an error in a change of 37% (45% among films), against a bar of 15% and 90% for predicting no change", "least_change_taken_as_resolved": "57%"}, "mean bond length": {"bar": "missed, with an error in a change of 2.7% among films, against a bar of 2% and 22% for predicting no change", "least_change_taken_as_resolved": "4%"}, "mean coordination number": {"bar": "missed, with an error in a change of 13% (15% among films), against a bar of 10% and 69% for predicting no change", "least_change_taken_as_resolved": "17%"}}}, "atoms_in_the_cell": {"Ga": 9, "In": 7, "O": 62, "Sn": 19}, "density_g_per_cm3": 6.42, "youngs_modulus_gpa": 121.687, "mean_coordination": 5.657, "mean_bond_length_angstrom": 2.061, "formation_energy_ev_per_atom": -1.834, "static_dielectric_constant": 15.242, "refractive_index": 2.097, "bulk_modulus_gpa": 125.655, "shear_modulus_gpa": 45.453, "electronic_dielectric_constant": 4.194, "hse06_gap_between_levels_at_gamma_ev": 2.37, "failures": [], "structure_from_the_learned_potential": {"cubic_cell_side_angstrom": 10.669, "positions_angstrom": {"Ga": [[9.703, 4.032, 2.829], [3.3, 2.55, 7.744], [2.884, 5.354, 6.198], [2.493, 3.033, 3.419], [7.597, 10.402, 2.286], [9.947, 6.812, 9.96], [1.332, 1.228, 9.128], [0.553, 3.648, 5.874], [5.453, 9.39, 4.874]], "In": [[10.525, 9.102, 2.395], [3.509, 3.737, 0.455], [1.24, 4.857, 8.852], [3.957, 6.715, 9.482], [2.468, 9.664, 4.187], [5.628, 0.368, 10.378], [1.898, 9.03, 10.52]], "O": [[5.274, 3.89, 1.928], [2.184, 5.36, 0.041], [0.481, 9.995, 9.052], [5.762, 6.505, 2.426], [4.185, 0.08, 5.541], [6.035, 10.644, 3.473], [9.189, 2.176, 5.641], [9.428, 4.634, 4.663], [7.749, 4.015, 7.521], [0.496, 6.932, 8.483], [6.839, 10.319, 6.045], [4.187, 8.62, 3.624], [2.46, 0.372, 10.253], [10.273, 1.69, 9.743], [9.601, 10.035, 6.857], [2.995, 5.621, 7.976], [10.657, 3.584, 7.592], [1.137, 5.459, 5.556], [8.139, 4.752, 2.069], [2.505, 3.517, 6.401], [6.586, 5.168, 4.989], [4.787, 8.414, 6.463], [3.239, 7.531, 0.937], [7.247, 9.953, 9.611], [4.871, 4.932, 10.153], [5.053, 0.021, 8.359], [2.275, 2.971, 9.266], [0.552, 10.387, 4.066], [8.108, 6.7, 10.626], [5.531, 7.848, 10.313], [9.914, 7.698, 5.75], [9.265, 10.137, 1.079], [7.505, 7.789, 7.219], [2.996, 5.029, 2.819], [4.252, 6.046, 5.228], [6.187, 2.289, 5.942], [9.22, 7.419, 3.037], [5.107, 2.65, 8.225], [6.956, 8.702, 1.803], [3.308, 1.084, 3.39], [4.521, 1.913, 0.476], [0.428, 7.568, 0.651], [4.123, 3.294, 4.351], [3.025, 8.525, 8.86], [7.437, 3.492, 10.198], [9.406, 2.295, 2.494], [4.457, 10.046, 1.057], [2.427, 0.9, 7.584], [0.868, 2.723, 4.302], [6.842, 8.022, 4.702], [9.212, 8.43, 9.156], [1.795, 9.864, 1.843], [5.822, 6.117, 8.079], [2.112, 2.651, 1.65], [8.117, 1.407, 8.502], [8.732, 10.235, 3.805], [0.307, 5.277, 2.637], [6.918, 2.706, 3.614], [7.131, 1.122, 1.102], [1.271, 7.64, 3.381], [1.92, 9.02, 6.292], [10.017, 4.863, 9.839]], "Sn": [[4.938, 8.283, 1.753], [6.135, 4.268, 8.815], [1.802, 6.34, 1.768], [3.515, 9.779, 7.339], [8.352, 9.062, 5.654], [7.036, 3.063, 1.571], [6.505, 1.01, 7.422], [4.937, 5.012, 3.569], [5.187, 1.578, 4.28], [7.734, 3.554, 5.395], [3.023, 0.815, 1.413], [5.996, 6.81, 6.18], [10.543, 6.449, 4.337], [7.706, 6.774, 1.93], [7.189, 7.954, 9.21], [9.983, 1.224, 4.107], [9.212, 10.511, 9.716], [9.131, 3.225, 8.914], [0.238, 8.627, 7.421]]}}, "structure_relaxed_by_dft": {"cubic_cell_side_angstrom": 10.657, "positions_angstrom": {"Ga": [[9.705, 4.007, 2.828], [3.301, 2.544, 7.728], [2.881, 5.347, 6.182], [2.487, 3.029, 3.42], [7.589, 10.391, 2.279], [9.933, 6.802, 9.956], [1.326, 1.233, 9.116], [0.538, 3.641, 5.868], [5.457, 9.385, 4.866]], "In": [[10.51, 9.09, 2.393], [3.497, 3.736, 0.452], [1.23, 4.851, 8.838], [3.946, 6.705, 9.461], [2.462, 9.634, 4.175], [5.616, 0.374, 10.363], [1.894, 9.019, 10.509]], "O": [[5.267, 3.884, 1.928], [2.17, 5.355, 0.037], [0.485, 9.991, 9.039], [5.752, 6.495, 2.419], [4.192, 0.099, 5.54], [6.037, 10.643, 3.465], [9.18, 2.175, 5.648], [9.415, 4.628, 4.666], [7.747, 4.017, 7.515], [0.498, 6.919, 8.472], [6.85, 10.303, 6.045], [4.186, 8.613, 3.615], [2.467, 0.371, 10.237], [10.256, 1.697, 9.761], [9.602, 10.031, 6.845], [2.981, 5.616, 7.965], [10.646, 3.555, 7.596], [1.129, 5.454, 5.55], [8.136, 4.745, 2.072], [2.497, 3.503, 6.379], [6.581, 5.166, 4.982], [4.786, 8.408, 6.462], [3.236, 7.52, 0.933], [7.238, 9.957, 9.582], [4.871, 4.936, 10.152], [5.035, 0.024, 8.349], [2.275, 2.973, 9.254], [0.557, 10.376, 4.066], [8.084, 6.683, 10.612], [5.518, 7.85, 10.277], [9.906, 7.677, 5.751], [9.254, 10.117, 1.072], [7.499, 7.765, 7.218], [2.986, 5.021, 2.818], [4.243, 6.053, 5.208], [6.183, 2.284, 5.939], [9.206, 7.411, 3.043], [5.109, 2.649, 8.222], [6.952, 8.687, 1.786], [3.305, 1.086, 3.389], [4.516, 1.918, 0.478], [0.42, 7.563, 0.662], [4.123, 3.298, 4.358], [3.014, 8.516, 8.841], [7.434, 3.497, 10.192], [9.389, 2.265, 2.492], [4.458, 10.04, 1.063], [2.417, 0.895, 7.564], [0.848, 2.72, 4.284], [6.844, 8.006, 4.689], [9.203, 8.427, 9.154], [1.793, 9.854, 1.845], [5.779, 6.083, 8.039], [2.097, 2.645, 1.642], [8.12, 1.409, 8.481], [8.722, 10.212, 3.805], [0.307, 5.271, 2.628], [6.909, 2.706, 3.616], [7.13, 1.126, 1.089], [1.276, 7.629, 3.384], [1.919, 9.005, 6.274], [9.995, 4.854, 9.834]], "Sn": [[4.935, 8.272, 1.744], [6.131, 4.267, 8.811], [1.802, 6.332, 1.766], [3.509, 9.769, 7.325], [8.352, 9.041, 5.651], [7.033, 3.059, 1.576], [6.498, 1.004, 7.418], [4.929, 5.008, 3.564], [5.179, 1.581, 4.278], [7.725, 3.555, 5.395], [3.018, 0.816, 1.414], [5.985, 6.801, 6.163], [10.529, 6.438, 4.33], [7.698, 6.76, 1.932], [7.187, 7.959, 9.204], [9.965, 1.211, 4.118], [9.206, 10.506, 9.706], [9.118, 3.221, 8.911], [0.248, 8.613, 7.41]]}}, "run_times": ["r²SCAN response to a field in our DFT code, 4 runs (97 to 102 atoms): 25 to 30 s each on one H100."]}